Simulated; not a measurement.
{"formula": "La3AuSiSe7", "space_group": "P6_3", "property": "electric field gradients and quadrupole couplings", "method": {"name": "r²SCAN+rVV10", "program": "dft", "known_error": "These runs use's own PAW data, which differ from the ground state's."}, "notes": ["The gradients are for atoms at rest. Vzz is the tensor's principal value of largest size. A coupling is the size of eQVzz/h, for the isotope's tabulated quadrupole moment Q (Stone, IAEA, INDC(NDS)-0833, 2021). A site's number counts its element's sites in the structure's order.", "Spin–orbit coupling is left out, which can move the gradients at and beside Au. In our tests it moved some heavy elements' by next to nothing, and Bi's in Bi₂Se₃ by over half.", "The remaining notes are on the crystal's structure and ground state.", "The gap in r²SCAN+rVV10 is typically 20 to 30% too narrow, by our tests."], "values": {"sites": {"La": {"Vzz_1e21_V_per_m2": -7.07, "asymmetry": 0.8, "isotope": "139La", "quadrupole_coupling_size_MHz": 35.2, "highest_NQR_line_MHz": 7.03}, "Au": {"Vzz_1e21_V_per_m2": 34.7, "asymmetry": 0.0, "Vzz_axis": "along c", "isotope": "197Au", "quadrupole_coupling_size_MHz": 459, "highest_NQR_line_MHz": 229}, "Si": {"Vzz_1e21_V_per_m2": -0.75, "asymmetry": 0.0}, "Se1": {"Vzz_1e21_V_per_m2": 24.5, "asymmetry": 0.0}, "Se2": {"Vzz_1e21_V_per_m2": 15.8, "asymmetry": 0.31}, "Se3": {"Vzz_1e21_V_per_m2": 25.6, "asymmetry": 0.05}}}, "structure": {"cell": {"a": 10.784, "c": 6.115}, "sites": [["La", "6c", 0.1262, 0.3567, 0], ["Au", "2a", 0, 0, 0.4749], ["Si", "2b", "1/3", "2/3", 0.5894], ["Se", "2b", "1/3", "2/3", 0.2213], ["Se", "6c", 0.0935, 0.2671, 0.4873], ["Se", "6c", 0.1098, 0.5851, 0.7333]], "relaxed_in": "r²SCAN+rVV10", "starting_structure": "a guess, made by putting other elements into another crystal's structure, and relaxing or resizing it with learned potentials"}, "ground_state": {"method": "r²SCAN+rVV10", "program": "dft", "energy_above_hull_meV_per_atom": 0, "magnetic_order": "none"}, "notes_on_the_results": {"notes": ["By Löwdin's projections in the DFT code, Au's d orbitals hold 9.68 electrons, and dxy + dx²−y² − (dxz + dyz)/2 − dz² is −0.10, with z along the axis of Vzz. These counts move charge from anions to cations, so they compare only between sites with like neighbours, and to about 0.03 electron. A positive imbalance makes Vzz more positive, but uneven p orbitals, which aren't counted, often outweigh it.", "The gradient at Au is less sure than the known error says. Those of linear gold(I) were 11 to 38% too small, and those of square-planar gold(III) up to 1.9 mm/s off, most of all where the measured one is near zero."]}, "run_times": {"this_property": ["r²SCAN+rVV10 single point with electric field gradients (24 atoms, 96 k-points): 2.1 min on 4 vCPUs (Intel Xeon).", "r²SCAN+rVV10 single point (24 atoms, 96 k-points): 37 s on 16 vCPUs (AMD EPYC).", "Together these used 18 vCPU-minutes."]}}